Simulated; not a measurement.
{"formula": "La2Ir4CuGe3", "space_group": "P-4m2", "property": "Bader charges", "method": {"name": "r²SCAN, with Bader's analysis of the density", "program": "our DFT code", "known_error": "In our tests on over 100 crystals, our DFT code's and VASP's mean charges of an element differed by 0.01 e in the median, and by about 0.3 e at most, in perchlorates, where our DFT code's match a calculation with all the electrons."}, "notes": ["Sites are numbered by element in the order of the structure's list, and are given only where an element's atoms differ by 0.05 e or more.", "A Bader charge is not an oxidation state: in a salt it's usually smaller, and in an alloy it also counts how the atoms share the space.", "Our own script averages the atoms' charges, and gives any maximum of the density on a bond between two like atoms of a non-metal or metalloid to those atoms.", "Electrons between the atoms, as in an electride, count as an atom's unless the density has a maximum there.", "The values leave out spin–orbit coupling."], "structure": {"cell": {"a": 4.222, "c": 10.338}, "sites": [["La", "2g", 0, 0.5, 0.2571], ["Ir", "1a", 0, 0, 0], ["Ir", "1b", 0.5, 0.5, 0], ["Ir", "2g", 0, 0.5, 0.6328], ["Cu", "1c", 0.5, 0.5, 0.5], ["Ge", "1d", 0, 0, 0.5], ["Ge", "2g", 0, 0.5, 0.8719]], "relaxed_in": "r²SCAN", "starting_structure": "a calculated one from the Alexandria database"}, "values": {"mean_charges_e": {"La": 1.65, "Ir": -1.05, "Cu": 0.1, "Ge": 0.26}, "charges_of_unlike_sites_e": {"Ir1": -0.86, "Ir2": -0.85, "Ir3": -1.24, "Ge1": 0.22, "Ge2": 0.29}, "mean_basin_volumes_Å3": {"La": 20.0, "Ir": 21.9, "Cu": 12.7, "Ge": 14.6}}, "ground_state": {"method": "r²SCAN", "program": "our DFT code", "energy_above_hull_meV_per_atom": 19, "magnetic_order": "none"}, "run_times": {"this_property": ["Our DFT code, r²SCAN single point with Bader charges (10 atoms, 486 k-points): 40 s on 4 vCPUs (AMD EPYC)."]}}